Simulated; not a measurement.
{"formula": "EuMg2Al2N4", "space_group": "Cm", "property": "effective masses", "method": {"name": "r²SCAN without spin–orbit coupling or phonons, as the bare bands' conductivity masses, averaged over each edge's carriers at 300 K", "program": "The DFT code and BoltzTraP2 26.3.1", "known_error": "Our tests don't cover masses that fail their checks, or that are from a gap under 0.1 eV."}, "notes": ["Carrier masses, by BoltzTraP2 on the DFT code's bands in r²SCAN without spin–orbit coupling, whose gap is 0.09 eV. They are averaged over the carriers in all of a band edge's valleys at 300 K, with one relaxation time. Below, k is in the reciprocal axes of the conventional cell. The figures in these notes are only a guide, and aren't given as values.", "Values are capped at 50 mₑ. A heavier mass is only rough, and the interpolation's noise can make it far too light.", "r²SCAN puts europium's filled 4f states too high, so the holes here may be theirs where a real crystal's aren't.", "The remaining notes are on the crystal's structure and ground state.", "r²SCAN can make the volume of a compound of divalent Eu 5% too small.", "r²SCAN puts europium's filled 4f states too high, so the real gap may be much wider than r²SCAN's.", "r²SCAN can choose the wrong magnetic order, or give one to a crystal that really has none."], "caution": "Some of these results are doubtful; see the notes after them.", "values": {"electron_mass_mₑ": null, "hole_mass_mₑ": null}, "structure": {"cell": {"a": 11.52, "b": 3.295, "c": 8.158, "beta": 134.64}, "sites": [["Eu", "2a", 0, 0, 0], ["Mg", "2a", 0.1837, 0, 0.5539], ["Mg", "2a", 0.6496, 0, 0.8336], ["Al", "2a", 0.384, 0, 0.1923], ["Al", "2a", 0.8211, 0, 0.4621], ["N", "2a", 0.2724, 0, 0.8762], ["N", "2a", 0.4069, 0, 0.6359], ["N", "2a", 0.6046, 0, 0.348], ["N", "2a", 0.8103, 0, 0.2201]], "relaxed_in": "r²SCAN", "starting_structure": "a calculated one, made by putting other elements into a structure from the Materials Project or the Crystallography Open Database and relaxing it with the learned potential PET-OMat"}, "ground_state": {"method": "r²SCAN", "program": "dft", "energy_above_hull_meV_per_atom": 10, "magnetic_order": "ferromagnetic"}, "notes_on_the_results": {"notes": ["Electrons, whose edge lies at the zone-boundary point k = (1, 0, 0): 0.18 mₑ along b, 1.38 at 13° from a and 3.26 at 13° from the normal to the ab plane, with a harmonic mean of 0.46. Their density-of-states mass, that of one band with both spins which would hold as many carriers as all their valleys do, is 0.56 mₑ. At the edge's own wavevector, the next band of its spin lies 0.42 eV higher. Among the states within 0.1 eV of the edge, that vertical distance falls to about 0.35 eV. The other spin's edge lies about 0.67 eV higher.", "Holes, whose edge lies at Γ: 3.50 mₑ along b, 61 at 17° from a and 73 at 17° from the normal to the ab plane, with a harmonic mean of 9.49. Their density-of-states mass, that of one band with both spins which would hold as many carriers as all their valleys do, is 15.1 mₑ. At the edge's own wavevector, the next band of its spin lies 0.08 eV lower. Among the states within 0.1 eV of the edge, that vertical distance falls to about 0.01 eV. The other spin's edge lies about 2.52 eV lower.", "With a gap under 0.1 eV the masses are unsure, since a slight error in the levels could close it, or change a light mass greatly."]}, "run_times": {"this_property": ["r²SCAN single point with band energies, 6 runs (9 atoms, 900 k-points, spin-polarised): from 17 s (bands at 256 k-points) to 57 s (bands at 1 k-point) on 16 vCPUs, summing to 3.5 min.", "BoltzTraP2, band interpolation and Boltzmann transport (9 atoms, 9 bands, 658 irreducible k-points): 13 s on 4 vCPUs (Intel Xeon).", "Together these used 56 vCPU-minutes."]}}